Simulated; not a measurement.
{"formula": "AgNO3", "space_group": "R3m", "property": "piezoelectric response", "method": {"name": "r²SCAN, from the Berry phases and stresses of strained cells, the Born charges and the vibrations at Γ, at 0 K", "program": "dft", "known_error": "In our tests of r²SCAN on three crystals like wurtzite, d₃₃ was 2 to 20% from the measured one, and a soft crystal's coefficients, or those whose electrons' and atoms' parts largely cancel, can be much further off."}, "notes": ["The remaining notes are on the crystal's structure and ground state.", "A real form can lie above another if it is made at high pressure or temperature. DFT can also misrank two forms, as r²SCAN puts rutile above anatase, and hcp Co above bcc.", "r²SCAN puts Cu's and Ag's filled d levels too high, so such a compound's gap is typically 0.8 to 1.5 eV too narrow, and can close."], "values": {"largest_longitudinal_e_C_per_m2": null, "largest_longitudinal_d_pC_per_N": null, "largest_shear_d_pC_per_N": null, "size_of_hydrostatic_d_pC_per_N": null, "largest_longitudinal_g_mV_m_per_N": null, "largest_thickness_coupling_k2_percent": null, "largest_shear_thickness_coupling_k2_percent": null, "largest_clamped_film_e31f_C_per_m2": null, "largest_harvesting_figure_GPa": null, "e_C_per_m2": null, "d_pC_per_N": null}, "structure": {"cell": {"a": 5.087, "c": 8.172}, "sites": [["Ag", "3a", 0, 0, 0], ["N", "3a", 0, 0, 0.4203], ["O", "9b", 0.1423, 0.8577, 0.4179]], "relaxed_in": "r²SCAN", "starting_structure": "a calculated one from the Materials Project"}, "ground_state": {"method": "r²SCAN", "program": "dft", "energy_above_hull_meV_per_atom": 24, "magnetic_order": "none"}, "notes_on_the_results": {"notes": ["No reliable coefficients were found. A vibration at Γ is imaginary, at 132i cm⁻¹, so in r²SCAN the crystal would distort, unless zero-point motion or heat holds it. The response to a strain is given only at a minimum. That vibration's kinetic energy is 100% O. Moving the atoms along the vibration at 132i cm⁻¹ would lower the space group to R3.", "The remaining notes are on the crystal's structure and ground state.", "The crystal lies 24 meV per atom above another structure of this formula, one from the Materials Project in space group Pbca."]}, "run_times": {"this_property": ["r²SCAN DFPT Γ-point phonons, permittivity and Born charges with their ground state (5 atoms, 7×7×7 k-mesh, further k-points of its own for the field's response): 12 s on 16 vCPUs (AMD EPYC)."]}}